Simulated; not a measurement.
{"formula": "NiCO3", "space_group": "R-3c", "property": "band gap", "method": {"name": "HSE06, without phonons or spin–orbit coupling", "program": "dft", "known_error": "In our tests on 44 magnetic insulators of 3d metals, HSE06 missed the measured gap, mostly an edge of absorption, by 0.7 eV on average, and was usually too wide."}, "notes": ["HSE06's band edges were sought on its k-mesh, at points where the ground state's bands lie at or near their edges, and where its own levels pointed to a narrower gap. So a place that symmetry doesn't fix is usually taken from those bands, and is only rough.", "Excitations within a partly filled d shell can absorb light far below this gap.", "Coordinates of k are in the reciprocal axes of the conventional cell.", "The remaining notes are on the crystal's structure and ground state.", "r²SCAN+U can choose the wrong magnetic order, or give one to a crystal that really has none."], "caution": "The crystal's structure or ground state is in some doubt; see the notes after the results.", "values": {"band_gap_eV": 5.38, "gap_type": "indirect, but nearly direct", "valence_top_at": "zone-boundary point k = (0.5, 0, 0.5)", "conduction_bottom_at": "near k = (0.02, 0.38, 0.44)", "least_direct_gap_eV": 5.41, "least_direct_gap_at": "zone-boundary point k = (0, 0.5, 1)", "sizes_of_the_largest_moments_within_atomic_spheres_μB": {"Ni": 1.74}}, "measured": ["Measured: ordered moment 1.9 μB (for Ni, at 4.5 K, by neutron diffraction, on a powder)."], "structure": {"cell": {"a": 4.608, "c": 14.694}, "sites": [["Ni", "6b", 0, 0, 0], ["C", "6a", 0, 0, 0.25], ["O", "18e", 0.2787, 0, 0.25]], "relaxed_in": "r²SCAN+U (U = 2.4 eV on Ni)", "starting_structure": "a measured one from the Crystallography Open Database"}, "ground_state": {"method": "r²SCAN+U", "program": "dft", "energy_above_hull_meV_per_atom": 0, "band_gap_eV": 4.06, "magnetic_order": "antiferromagnetic"}, "notes_on_the_results": {"notes": ["The remaining notes are on the crystal's structure and ground state.", "In rougher runs, whose k-points may differ, another magnetic order has nearly the lowest one's energy, and a gap in r²SCAN+U that is about 0.4 eV narrower."]}, "run_times": {"this_property": ["HSE06 single point with band energies (10 atoms, 4×4×4 k-mesh, bands at 2 k-points, spin-polarised): 22 s on 16 vCPUs (AMD EPYC)."]}}